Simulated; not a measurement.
{"formula": "Ba2HfTiS6", "space_group": "Fm-3m", "property": "effective masses", "method": {"name": "r²SCAN without spin–orbit coupling or phonons, as the bare bands' conductivity masses, averaged over each edge's carriers at 300 K", "program": "The DFT code and BoltzTraP2 26.3.1"}, "notes": ["The distance to the next band is the least at one k-point, among the states within 0.1 eV of the edge."], "caution": "Some of these results are doubtful; see the notes after them.", "structure": {"cell": {"a": 9.811}, "sites": [["Ba", "8c", 0.25, 0.25, 0.25], ["Hf", "4a", 0, 0, 0], ["Ti", "4b", 0.5, 0.5, 0.5], ["S", "24e", 0.2545, 0, 0]], "relaxed_in": "r²SCAN", "starting_structure": "a calculated one from the Open Quantum Materials Database"}, "values": {"electron_mass_mₑ": 0.29, "electron_density_of_states_mass_mₑ": 1.4, "effective_density_of_conduction_states_at_300_K_per_cm3": 4.3e+19, "conduction_bottom_at": "Γ", "distance_to_the_next_conduction_band_eV": 0.0, "hole_mass_mₑ": 0.89, "hole_density_of_states_mass_mₑ": 2.6, "effective_density_of_valence_states_at_300_K_per_cm3": 1.1e+20, "valence_top_at": "Γ", "distance_to_the_next_valence_band_eV": 0.0}, "ground_state": {"method": "r²SCAN", "program": "dft", "energy_above_hull_meV_per_atom": 45, "magnetic_order": "none"}, "notes_on_the_results": {"notes": ["Three bands meet at the conduction bottom, to within 5 meV.", "Three bands meet at the valence top, to within 5 meV.", "The gap of these bands, 0.31 eV, is well under HSE06's with spin–orbit coupling, 0.75, so a light band's mass is probably too light.", "The remaining notes are on the crystal's structure and ground state.", "In r²SCAN, a gap as narrow as this crystal's is often half the real one, or less."], "on_the_method": {"known_error": "These bands' gap is far from HSE06's, which our tests don't cover, and a light band's mass can then be off by a factor of two or more."}}, "run_times": {"this_property": ["r²SCAN single point with band energies, 3 runs (10 atoms, 5×5×5 k-mesh): from 8 s (bands at 16 k-points) to 24 s (bands at 74 k-points) on 4 vCPUs (AMD EPYC), summing to 40 s.", "r²SCAN single point with band energies, 4 runs (10 atoms, 5×5×5 k-mesh): from 8 s (bands at 144 k-points) to 13 s (bands at 320 k-points) on 16 vCPUs (AMD EPYC), summing to 40 s.", "BoltzTraP2, band interpolation and Boltzmann transport (10 atoms, 9 bands, 435 irreducible k-points): 12 s on 4 vCPUs (AMD EPYC).", "Together these used 14 vCPU-minutes."]}}